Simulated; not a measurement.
{"defect": "Zn in place of Si", "place": "2.0 Å into the Si from interface 1, the (001) interface of Si₀.₇₅Ge₀.₂₅ under Si", "stack": "Si₀.₇₅Ge₀.₂₅ on Si(001)", "series": ["an impurity on one Si site of Si (at atom Si140) in a stack of Si₀.₇₅Ge₀.₂₅ on Si(001), by its element"], "model": "The clean cell has 240 atoms and is 12.2 × 12.2 Å in the plane. It repeats 17 Å of Si₀.₇₅Ge₀.₂₅ and 16 Å of Si, with no vacuum. The cell is a coherent (001) superlattice of 17 Å of Si₀.₇₅Ge₀.₂₅ and 16 Å of Si, with Si's r²SCAN lattice constant in the plane (a = 5.444 Å). The Si₀.₇₅Ge₀.₂₅ is compressed by 0.9%. The alloy is quasi-random, with nearly its mean composition in each plane, and its band edges are those of a small cell that was chosen to match larger random ones'. It was built from the ideal lattices, and r²SCAN relaxed its atoms and, with the alloy ordered, its period.", "method": "Plane-wave PAW DFT in our DFT code, with waves that fade out about a cutoff of 510 eV and end at 561, the one k-point (¼, ¼, ¼) and 0.01 eV of Gaussian smearing. The meta-GGA r²SCAN and the screened hybrid HSE06 each relaxed all the atoms, at a fixed lattice. The learned potential PET-MAD, which knows no charge, relaxed 46 starts near this site and proposed 10 forms. Rough neutral single points, and then the relaxed states' orbitals, suggested which charges could be stable with the Fermi level between about -0.3 and 1.1 eV on HSE06's scale below. No charge past ±4 was tried, nor past ±2 in a cell that differs from the clean one only by an O atom or an added H. r²SCAN relaxed the likeliest forms, and some that were built by rule, with the charge +2, +1, 0, −1 or −2. In each charge that it held, it also relaxed any new form among the lowest two that another learned potential found from those forms and 32 or more distortions. That search had two rounds, whose starts and forms are counted together, repeats included. The second had more and other distortions, and handed up to twice as many forms to r²SCAN. HSE06 relaxed the lowest of them and further starts, with the charge +2, +1, 0, −1 or −2. Each charge's lowest state was then solved again, in every functional, with a free spin and a search for lower electronic states. A charge counts only if it stays at the defect. Its periodic images are removed by this study's own solution of Komsa and Pasquarello's model, with a Gaussian charge and a fitted dipole between layers of calculated permittivity, lined up at the far atoms. As a check, HSE06 relaxed each state again in a cell of twice the area, without that search. A layer's band edges are calculated apart, in the same functional on a k-mesh, and lined up by the potential at its inner atoms. They are the bulk material's, and lack a thin layer's confinement, though a monolayer's are those of the lone sheet. A crystal's have r²SCAN's shift from spin–orbit coupling, which nothing else has, and a glass's lie in the tails of its bands. No energy has vibrations or temperature.", "known_errors": "Against 10 measured levels of dangling bonds at Si and SiC under SiO₂, HSE06 was 0.58 eV off on average (28% of the gap). That failed our check, as it did no better between like cases than predicting no change. On Si its +1/0 levels were on average 0.31 eV too low (28%), and its 0/−1 levels 0.13 eV too high (12%). On SiC those of a C adatom over a second-layer C, which may not be the measured centre, were 2.01 eV too high (62%). Against 46 measured levels of main-group defects in bulk crystals, placed in the middle of such stacks' channels, HSE06 gave a value for 43, and was 0.13 eV off on average (7% of the gap). That missed our marks, but beat predicting no change between like cases. Against 24 measured levels of transition metals placed likewise, HSE06 was 0.18 eV off on average (13% of the gap). That passed our check. Against 7 measured valence offsets of heterojunctions, HSE06 was 0.12 eV off on average (23% of their size). That missed our marks, but beat predicting no change between like cases. HSE06's isotropic hyperfine couplings were a median of 22% from 9 measured ones. That missed our marks, but beat predicting no change between like cases. This stack's HSE06 barrier for holes from Si₀.₇₅Ge₀.₂₅ into Si, as a mean over its interfaces, is 0.04 eV (21%) over the median of 4 laboratories' measurements. A 4×4 k-mesh moved r²SCAN's formation energies of seven defects by up to 0.03 eV (about 1%) in a stack on Si that is 12 Å wide, and a Si vacancy's by 0.18 eV (about 5%) in one of 11 Å. The search for forms had one round unless the method says two, and it can miss a lower one, above all in a glass. After one round, a harder search put some charge over 0.1 eV lower in r²SCAN in 18 of 70 random defects, by 0.55 eV on average (19% of those formation energies) and up to 1.3. After two, a third round did so in 8 of 50 others, by 0.47 eV on average (23% of those formation energies) and up to 1.0. A state with fewer than two unpaired electrons had our DFT code's light search for lower electronic states, and its standard one lowered none of 180 such states. In 139 defects, VASP's r²SCAN levels on the same structures differed by 0.02 eV on average (0.8% of the first layer's HSE06 gap).", "notes": ["In a cell of twice the area, charge +1 didn't stay at the defect or gave no result, so it may be bound only by the small cell.", "At a level outside the gap of Si₀.₇₅Ge₀.₂₅, one of the two charges would in time give its carrier to those bands. It stays at the defect here, since this thin cell's gap is wider or its own atoms hold it."], "conventions": "Edges, levels and orbitals count from each functional's own valence edge of Si₀.₇₅Ge₀.₂₅, where that layer comes nearest to the defect. A formation energy has the Fermi level there, and exchanges atoms with hcp Zn and Si. A solid element has its r²SCAN structure, a dense k-mesh, and no spin unless it's Cr, Mn, Fe, Co or Ni. A hybrid's energy for a metal is a doubtful zero, as the program often warned there of an unstable state, and its search lowered Co and Ni by 0.1 to 0.3 eV an atom. Atoms keep their numbers in the clean stack. The near atoms' places count from the defect's centre, with z across the layers. Each is at its periodic image nearest that, so a bond may cross the cell's edge. An IAO charge is an atom's charge in our DFT code's intrinsic atomic orbitals. A distortion includes any shift of whole layers against each other, which so small a cell can exaggerate.", "the_site_in_the_clean_stack_in_HSE06": {"atoms": [{"atom": "Si140", "bonds_angstrom": ["Si 2.354", "Si 2.355", "Si 2.359", "Si 2.362"], "bond_angles_degrees": [108.4, 109.5, 109.5, 109.5, 109.8, 110.1], "iao_charge": 0.0}]}, "band_edges_eV": {"HSE06": {"Si₀.₇₅Ge₀.₂₅": {"valence": 0.0, "conduction": 0.91}, "Si": {"valence": -0.26, "conduction": 0.86}}, "HISS": {"Si₀.₇₅Ge₀.₂₅": {"valence": 0.0, "conduction": 1.17}, "Si": {"valence": -0.28, "conduction": 1.12}}, "TASK": {"Si₀.₇₅Ge₀.₂₅": {"valence": 0.0, "conduction": 0.83}, "Si": {"valence": -0.25, "conduction": 0.75}}, "r²SCAN": {"Si₀.₇₅Ge₀.₂₅": {"valence": 0.0, "conduction": 0.57}, "Si": {"valence": -0.24, "conduction": 0.52}}, "G₀W₀ from HSE06, in the bulk crystal, on HSE06's scale, with no like correction to the defect's levels": {"known_error": "G₀W₀'s edges aren't shown to be better than the hybrids'. It has no vertex terms or vibrations, its gap of Si is 1.41 eV, or 26% over the 1.12 measured at room temperature, and a start from r²SCAN made seven crystals' gaps 6 to 15% narrower.", "Si₀.₇₅Ge₀.₂₅": {"valence": -0.55, "conduction": 0.62}, "Si": {"valence": -0.81, "conduction": 0.6}}}, "lowest held charges as the Fermi level rises through the gap of Si₀.₇₅Ge₀.₂₅": {"HSE06": ["0", "−1", "−2"], "HISS": ["0", "−1", "−2"], "TASK": ["−1", "−2"], "r²SCAN": ["−1", "−2"]}, "charge_transition_levels": [{"charges": "+1/0", "eV": {"HSE06": -0.2, "TASK": -0.27, "r²SCAN": -0.23}, "against Si₀.₇₅Ge₀.₂₅": {"under the valence edge": ["HSE06", "TASK", "r²SCAN"]}, "in_HSE06": {"both_charges_can_be_the_lowest": true, "mass_weighted_distortion_angstrom_root_u": 2.0, "from the edges of Si₀.₇₅Ge₀.₂₅, eV": {"over_valence": -0.2, "under_conduction": 1.12}, "from the edges of Si, eV": {"over_valence": 0.06, "under_conduction": 1.07}, "at the fixed atoms of charge +1": {"vertical_level_eV": -0.14, "relaxation_energy_eV": 0.07}}}, {"charges": "0/−1", "eV": {"HSE06": 0.04, "HISS": 0.07, "TASK": -0.05, "r²SCAN": -0.04}, "against Si₀.₇₅Ge₀.₂₅": {"in the gap": ["HSE06", "HISS"], "under the valence edge": ["TASK", "r²SCAN"]}, "in_HSE06": {"both_charges_can_be_the_lowest": true, "mass_weighted_distortion_angstrom_root_u": 1.7, "from the edges of Si₀.₇₅Ge₀.₂₅, eV": {"over_valence": 0.04, "under_conduction": 0.87}, "from the edges of Si, eV": {"over_valence": 0.3, "under_conduction": 0.83}, "at the fixed atoms of charge 0": {"vertical_level_eV": 0.11, "relaxation_energy_eV": 0.07}, "at the fixed atoms of charge −1": {"vertical_level_eV": -0.02, "relaxation_energy_eV": 0.05}, "eV in a cell of twice the area": 0.01}}, {"charges": "−1/−2", "eV": {"HSE06": 0.41, "HISS": 0.56, "TASK": 0.27, "r²SCAN": 0.23}, "against Si₀.₇₅Ge₀.₂₅": {"in the gap": ["HSE06", "HISS", "TASK", "r²SCAN"]}, "in_HSE06": {"both_charges_can_be_the_lowest": true, "mass_weighted_distortion_angstrom_root_u": 1.8, "from the edges of Si₀.₇₅Ge₀.₂₅, eV": {"over_valence": 0.41, "under_conduction": 0.51}, "from the edges of Si, eV": {"over_valence": 0.67, "under_conduction": 0.46}, "at the fixed atoms of charge −1": {"vertical_level_eV": 0.54, "relaxation_energy_eV": 0.13}, "at the fixed atoms of charge −2": {"vertical_level_eV": 0.29, "relaxation_energy_eV": 0.12}, "eV in a cell of twice the area": 0.39}}], "U = E(q+1) + E(q−1) − 2E(q), in eV, by q": {"+1": {"r²SCAN": 0.08}, "0": {"HSE06": 0.24, "TASK": 0.22, "r²SCAN": 0.19}, "−1": {"HSE06": 0.37, "HISS": 0.49, "TASK": 0.32, "r²SCAN": 0.27}}, "charge_states": [{"charge": "+1", "formation_energy_eV": {"HSE06": 2.55, "r²SCAN": 2.18}, "in_HSE06": {"net_spin_moment_mu_B": 1, "atoms": [{"atom": "Zn241", "bonds_angstrom": {"Si125": 2.343, "Si130": 2.447, "Si150": 2.451, "Si145": 2.47}, "bond_angles_degrees": [101.9, 106.9, 108.1, 111.2, 113.9, 114.2], "iao_charge": 1.19}], "new_bonds_angstrom": {"Si125–Zn241": 2.34, "Si130–Zn241": 2.45, "Si145–Zn241": 2.47, "Si150–Zn241": 2.45}, "largest_move_of_a_host_atom_angstrom": {"within 5 Å": 0.11, "beyond": 0.06}, "hirshfeld_spins": {"Si145": 0.23, "Zn241": 0.15, "Si150": 0.07, "Si130": 0.06}, "hyperfine_couplings_MHz": [{"atom": "Si145", "isotope": "Si-29", "isotropic": -81.1, "principal_values": [-155.6, -44.0, -43.9]}, {"atom": "Si150", "isotope": "Si-29", "isotropic": -21.0, "principal_values": [-38.7, -12.6, -11.6]}, {"atom": "Zn241", "isotope": "Zn-67", "isotropic": -22.3, "principal_values": [-35.1, -29.2, -2.6]}, {"atom": "Si130", "isotope": "Si-29", "isotropic": -15.4, "principal_values": [-31.2, -7.7, -7.3]}], "localised_orbitals": [{"eV": -0.16, "spin": "up", "filling": 0.0, "share_on_the_near_atoms": 0.39, "largest_shares": {"Si130": 0.08, "Si150": 0.08, "Zn241": 0.06, "Ge120": 0.03}}, {"eV": -0.07, "spin": "down", "filling": 0.0, "share_on_the_near_atoms": 0.51, "largest_shares": {"Si130": 0.12, "Zn241": 0.09, "Si145": 0.06, "Si150": 0.05}}, {"eV": -0.01, "spin": "down", "filling": 0.0, "share_on_the_near_atoms": 0.59, "largest_shares": {"Si145": 0.15, "Zn241": 0.11, "Si150": 0.09, "Si135": 0.03}}], "included_correction_for_periodic_images_eV": 0.01, "near_atoms_angstrom": {"Zn241": [0.11, 0.01, -0.02], "Si125": [-0.53, 1.82, -1.36], "Si145": [-1.74, -0.7, 1.45], "Si130": [0.87, -1.95, -1.28], "Si150": [2.03, 0.47, 1.42], "Si135": [-3.52, -1.25, 0.03], "Ge120": [-1.05, -2.45, -2.64], "Si155": [-2.31, 1.16, 2.76], "Si131": [-1.1, 3.63, 0.02], "Si115": [-2.34, 1.25, -2.72], "Si156": [1.34, 2.33, 2.72], "Si116": [1.32, 2.38, -2.71], "Si160": [-1.07, -2.51, 2.77], "Si133": [3.79, 1.14, 0.02], "Si112": [2.59, -1.28, -2.71], "Si132": [1.39, -3.76, 0.07], "Si152": [2.6, -1.32, 2.79]}}}, {"charge": "0", "formation_energy_eV": {"HSE06": 2.35, "HISS": 2.63, "r²SCAN": 1.95}, "in_HSE06": {"net_spin_moment_mu_B": 0, "atoms": [{"atom": "Zn241", "bonds_angstrom": {"Si125": 2.338, "Si145": 2.34, "Si130": 2.45, "Si150": 2.497}, "bond_angles_degrees": [95.6, 108.0, 110.7, 111.9, 112.1, 116.5], "iao_charge": 1.21}], "new_bonds_angstrom": {"Si125–Zn241": 2.34, "Si130–Zn241": 2.45, "Si145–Zn241": 2.34, "Si150–Zn241": 2.5}, "largest_move_of_a_host_atom_angstrom": {"within 5 Å": 0.17, "beyond": 0.09}, "localised_orbitals": [{"eV": 0.16, "spin": "both", "filling": 0.0, "share_on_the_near_atoms": 0.56, "largest_shares": {"Si150": 0.14, "Si130": 0.12, "Zn241": 0.09, "Ge120": 0.04}}], "included_correction_for_periodic_images_eV": 0.0, "near_atoms_angstrom": {"Zn241": [0.0, 0.0, 0.0], "Si125": [-0.47, 1.82, -1.39], "Si145": [-1.71, -0.68, 1.45], "Si130": [0.95, -1.88, -1.26], "Si150": [2.05, 0.44, 1.36], "Ge120": [-1.02, -2.41, -2.59], "Si135": [-3.53, -1.25, 0.08], "Si156": [1.3, 2.3, 2.68], "Si131": [-1.1, 3.61, 0.0], "Si115": [-2.31, 1.26, -2.71], "Si155": [-2.35, 1.13, 2.78], "Si116": [1.34, 2.41, -2.73], "Si160": [-1.12, -2.51, 2.78], "Si133": [3.8, 1.14, 0.0], "Si132": [1.38, -3.74, 0.07], "Si112": [2.63, -1.27, -2.73], "Si152": [2.58, -1.33, 2.78]}}, "change of HSE06's formation energy in a cell of twice the area, eV": 0.05}, {"charge": "−1", "formation_energy_eV": {"HSE06": 2.39, "HISS": 2.71, "r²SCAN": 1.91}, "in_HSE06": {"net_spin_moment_mu_B": 1, "atoms": [{"atom": "Zn241", "bonds_angstrom": {"Si125": 2.35, "Si145": 2.351, "Si130": 2.387, "Si150": 2.462}, "bond_angles_degrees": [101.3, 107.9, 109.5, 111.7, 112.3, 113.3], "iao_charge": 1.23}], "new_bonds_angstrom": {"Si125–Zn241": 2.35, "Si130–Zn241": 2.39, "Si145–Zn241": 2.35, "Si150–Zn241": 2.46}, "largest_move_of_a_host_atom_angstrom": {"within 5 Å": 0.1, "beyond": 0.04}, "hirshfeld_spins": {"Si150": 0.22, "Zn241": 0.13, "Si130": 0.11, "Ge120": 0.04}, "hyperfine_couplings_MHz": [{"atom": "Si150", "isotope": "Si-29", "isotropic": -129.9, "principal_values": [-200.4, -95.3, -93.9]}, {"atom": "Si130", "isotope": "Si-29", "isotropic": -69.0, "principal_values": [-102.3, -53.2, -51.6]}, {"atom": "Si166", "isotope": "Si-29", "isotropic": -22.9, "principal_values": [-32.7, -18.4, -17.7]}, {"atom": "Zn241", "isotope": "Zn-67", "isotropic": -14.7, "principal_values": [-27.3, -24.2, 7.2]}], "localised_orbitals": [{"eV": 0.54, "spin": "down", "filling": 0.0, "share_on_the_near_atoms": 0.64, "largest_shares": {"Si150": 0.2, "Zn241": 0.12, "Si130": 0.1, "Si156": 0.04}}], "included_correction_for_periodic_images_eV": 0.05, "near_atoms_angstrom": {"Zn241": [0.06, -0.03, 0.0], "Si125": [-0.47, 1.82, -1.35], "Si145": [-1.69, -0.67, 1.43], "Si130": [0.88, -1.88, -1.27], "Si150": [2.02, 0.51, 1.39], "Si135": [-3.52, -1.25, 0.07], "Ge120": [-1.01, -2.46, -2.63], "Si115": [-2.3, 1.24, -2.69], "Si131": [-1.09, 3.61, 0.01], "Si155": [-2.34, 1.13, 2.77], "Si156": [1.34, 2.34, 2.72], "Si116": [1.33, 2.39, -2.72], "Si160": [-1.11, -2.49, 2.77], "Si133": [3.8, 1.14, 0.02], "Si132": [1.38, -3.74, 0.04], "Si112": [2.61, -1.3, -2.72], "Si152": [2.58, -1.3, 2.77]}}, "change of HSE06's formation energy in a cell of twice the area, eV": 0.02}, {"charge": "−2", "formation_energy_eV": {"HSE06": 2.79, "HISS": 3.27, "r²SCAN": 2.14}, "in_HSE06": {"net_spin_moment_mu_B": 0, "atoms": [{"atom": "Zn241", "bonds_angstrom": {"Si130": 2.351, "Si150": 2.353, "Si145": 2.357, "Si125": 2.358}, "bond_angles_degrees": [107.8, 109.3, 109.5, 109.7, 110.1, 110.4], "iao_charge": 1.26}], "new_bonds_angstrom": {"Si125–Zn241": 2.36, "Si130–Zn241": 2.35, "Si145–Zn241": 2.36, "Si150–Zn241": 2.35}, "largest_move_of_a_host_atom_angstrom": {"within 5 Å": 0.04, "beyond": 0.03}, "localised_orbitals": [{"eV": 0.32, "spin": "both", "filling": 1.0, "share_on_the_near_atoms": 0.56, "largest_shares": {"Si150": 0.13, "Zn241": 0.1, "Si130": 0.1, "Ge120": 0.04}}], "included_correction_for_periodic_images_eV": 0.2, "near_atoms_angstrom": {"Zn241": [0.14, -0.04, 0.03], "Si125": [-0.47, 1.78, -1.33], "Si145": [-1.68, -0.67, 1.39], "Si130": [0.79, -1.87, -1.29], "Si150": [1.97, 0.55, 1.4], "Si115": [-2.29, 1.23, -2.68], "Si135": [-3.52, -1.26, 0.07], "Si131": [-1.07, 3.6, 0.01], "Si155": [-2.31, 1.13, 2.76], "Ge120": [-1.02, -2.52, -2.67], "Si116": [1.33, 2.37, -2.7], "Si160": [-1.11, -2.48, 2.76], "Si156": [1.39, 2.37, 2.76], "Si112": [2.57, -1.32, -2.7], "Si132": [1.36, -3.72, 0.02], "Si133": [3.8, 1.14, 0.06], "Si152": [2.59, -1.25, 2.76]}}, "change of HSE06's formation energy in a cell of twice the area, eV": 0.0}], "charges_tried_and_not_held": {"HSE06": {"+2": "a hole lay in the stack's own filled states, wholly or in part"}, "HISS": {"+1": "a hole lay in the stack's own filled states, wholly or in part"}}, "agreement_of_the_functionals": {"formation_energies_of_one_sign": "4 of 4"}, "run_times": ["r²SCAN relaxation in our DFT code (240 atoms): 38 s on 16 vCPUs (AMD EPYC).", "search of the defect's forms with the learned potential PET-MAD, 2 runs (240 atoms): 279 to 361 s each on 16 vCPUs (AMD EPYC).", "r²SCAN single point with a search for lower states in our DFT code (240 atoms): 121 s on 16 vCPUs (AMD EPYC).", "r²SCAN rough single points on the proposed forms in our DFT code, 2 runs (240 atoms): 37 to 170 s each on 16 vCPUs (AMD EPYC 9755, Intel Xeon 6975P-C).", "r²SCAN relaxation in our DFT code, 21 runs (240 atoms): 10 to 35 s each on one H100.", "relaxations with a learned potential, and not DFT, 10 runs (240 atoms): 6 to 14 s each on one shared H100.", "r²SCAN single point with a search for lower states in our DFT code, 5 runs (240 atoms): 12 to 21 s each on one H100.", "HSE06 relaxation in our DFT code, 2 runs (240 to 480 atoms): 15 to 34 s each on one H200.", "HSE06 single point with a search for lower states in our DFT code (240 atoms): 36 s on one H200.", "HSE06 relaxation in our DFT code, 10 runs (240 to 480 atoms): 20 to 127 s each on one H100.", "HSE06 single point with a search for lower states in our DFT code, 9 runs (240 atoms): 38 to 209 s each on one H100.", "HISS single point with a search for lower states in our DFT code, 4 runs (240 atoms): 59 to 171 s each on one H100.", "HISS single point with a search for lower states in our DFT code (240 atoms): 59 s on one H200.", "TASK single point with a search for lower states in our DFT code, 4 runs (240 atoms): 13 to 16 s each on one H100.", "TASK single point with a search for lower states in our DFT code (240 atoms): 140 s on 16 vCPUs (AMD EPYC)."]}